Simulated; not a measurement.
{"formula": "Mn2Fe3Al3", "space_group": "Immm", "property": "plasma frequency and Fermi velocity", "method": {"name": "r²SCAN", "program": "The DFT code and BoltzTraP2 26.3.1", "known_error": "In our tests on 28 metals, its plasma frequencies missed the measured ones by 13% in the median and were mostly too high, most of all in the magnets Fe and FeSn, at 1.7 and 2.6 times the measured."}, "notes": ["BoltzTraP2 interpolated the bands from 791 irreducible k-points. The sums over the Fermi surface are at 300 K, without spin–orbit coupling, averaged over magnetic domains. The plasma frequency is Drude's, unscreened. All electrons are taken to have one mean free path λ, which isn't calculated. Correlations that make electrons heavier are left out.", "These are the figures of the magnetic order that is given, and can change much with that order.", "The remaining notes are on the crystal's structure and ground state.", "r²SCAN puts the magnetic metals Cr, Fe and Co too low in energy beside many of their compounds, so one that has been made can seem unstable, most of all where that element is among its competing phases.", "r²SCAN can give a metal moments that are too large, or that the real one lacks, and can choose the wrong order."], "caution": "The crystal's structure or ground state is in some doubt; see the notes after the results.", "values": {"plasma_frequency_eV": 2.24, "rms_fermi_velocity_1e5_m_per_s": 2.26, "resistivity_times_mean_free_path_1e-16_ohm_m2": 24.3, "lowest_plasma_frequency_eV": 1.63, "highest_plasma_frequency_eV": 2.91, "resistivity_times_mean_free_path_along_best_axis_1e-16_ohm_m2": 15.3, "resistivity_times_mean_free_path_along_worst_axis_1e-16_ohm_m2": 39.6}, "structure": {"cell": {"a": 3.842, "b": 3.604, "c": 15.184}, "sites": [["Mn", "4i", 0, 0, 0.246], ["Fe", "2a", 0, 0, 0], ["Fe", "4j", 0.5, 0, 0.3819], ["Al", "2c", 0.5, 0.5, 0], ["Al", "4j", 0.5, 0, 0.1281]], "relaxed_in": "r²SCAN", "starting_structure": "a calculated one from the Alexandria database"}, "ground_state": {"method": "r²SCAN", "program": "dft", "energy_above_hull_meV_per_atom": 63, "magnetic_order": "antiferromagnetic"}, "notes_on_the_results": {"notes": ["The plasma frequency is 2.91 eV along b, 1.99 along a and 1.63 along c, with a root mean square of 2.24.", "The resistivity times λ is 15.3 × 10⁻¹⁶ Ω m² along b, 30.4 along a and 39.6 along c, with a harmonic mean of 24.3.", "The remaining notes are on the crystal's structure and ground state.", "The crystal's relaxation moved far from the starting structure.", "In its magnetic order, a distortion strains the crystal by up to 0.4% and shifts atoms by up to 0.04 Å, which is averaged out in the structure that is given."]}, "run_times": {"this_property": ["r²SCAN single point with band energies, 6 runs (16 atoms, 540 k-points, spin-polarised): from 35 s (bands at 112 k-points) to 55 s (bands at 396 k-points) on 16 vCPUs (AMD EPYC), summing to 4.6 min.", "BoltzTraP2, band interpolation and Boltzmann transport, 3 runs (16 atoms, 16 bands): from 6 s (112 irreducible k-points) to 9 s (262 irreducible k-points) on 4 vCPUs (AMD EPYC), summing to 22 s.", "Together these used 75 vCPU-minutes."]}}